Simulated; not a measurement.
{"formula": "XeF3", "space_group": "P2_1/c", "property": "Bader charges", "method": {"name": "r²SCAN+rVV10, with Bader's analysis of the density", "program": "our DFT code", "known_error": "In our tests on over 100 crystals, our DFT code's and VASP's mean charges of an element differed by 0.01 e in the median, and by about 0.3 e at most, in perchlorates, where our DFT code's match a calculation with all the electrons."}, "notes": ["Sites are numbered by element in the order of the structure's list, and are given only where an element's atoms differ by 0.05 e or more.", "A Bader charge is not an oxidation state: in a salt it's usually smaller, and in an alloy it also counts how the atoms share the space.", "Our own script averages the atoms' charges, and gives any maximum of the density on a bond between two like atoms of a non-metal or metalloid to those atoms.", "The values leave out spin–orbit coupling.", "The remaining notes are on the crystal's structure and ground state.", "In a crystal of molecules, the gap in r²SCAN+rVV10 was typically 35 to 45% narrower than by G₀W₀ in our tests.", "With spin–orbit coupling a gap in r²SCAN+rVV10 is usually too narrow, so it needn't be nearer the real one than the gap without."], "structure": {"cell": {"a": 6.316, "b": 7.254, "c": 6.182, "beta": 92.58}, "sites": [["Xe", "2a", 0, 0, 0], ["Xe", "2d", 0.5, 0, 0.5], ["F", "4e", -0.0052, 0.0872, 0.6987], ["F", "4e", 0.2874, 0.5979, 0.4741], ["F", "4e", 0.3238, 0.1907, 0.3378]], "relaxed_in": "r²SCAN+rVV10", "starting_structure": "a measured one from the Crystallography Open Database"}, "values": {"mean_charges_e": {"Xe": 1.79, "F": -0.6}, "charges_of_unlike_sites_e": {"Xe1": 2.33, "Xe2": 1.26}, "mean_basin_volumes_Å3": {"Xe": 24.8, "F": 15.3}}, "ground_state": {"method": "r²SCAN+rVV10", "program": "our DFT code", "energy_above_hull_meV_per_atom": 3, "magnetic_order": "none"}, "notes_on_the_results": {"notes": ["The remaining notes are on the crystal's structure and ground state.", "Its volume ends 9% smaller than in the measured structure from which it began. The calculation leaves out thermal and zero-point expansion."]}, "run_times": {"this_property": ["Our DFT code, r²SCAN+rVV10 single point with Bader charges (16 atoms, 144 k-points): 13 s on 16 vCPUs (AMD EPYC)."]}}